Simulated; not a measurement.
{"formula": "NaFeAs", "space_group": "P4/nmm", "property": "band gap", "method": {"name": "HSE06, without phonons or spin–orbit coupling", "program": "The DFT code for HSE06 without symmetry, with its own PAW data, and the DFT code for the rest", "known_error": "In our tests on 44 magnetic insulators of 3d metals, HSE06 missed the measured gap, mostly an edge of absorption, by 0.7 eV on average, and was usually too wide."}, "notes": ["Whether the gap is direct is judged in the zone of the magnetic cell, which is twice as large as the crystal's primitive cell and folds its bands.", "HSE06 can open a false gap in a magnetic chalcogenide, pnictide or intermetallic compound of V, Cr, Fe, Co or Ni that is really a metal, or make a real gap far too wide: in one of our tests three times the measured one.", "The remaining notes are on the crystal's structure and ground state.", "In square sheets of Fe in tetrahedra, r²SCAN gives moments that are too large, and often a gap. Real crystals with such sheets are mostly metals, with smaller moments or, as in FeSe and LiFeAs, no magnetic order.", "r²SCAN can choose the wrong magnetic order, or give one to a crystal that really has none."], "caution": "The crystal's structure or ground state is in some doubt; see the notes after the results.", "values": {"band_gap_eV": 1.41, "gap_type": "indirect, but nearly direct", "least_direct_gap_eV": 1.44}, "structure": {"origin_choice": 2, "cell": {"a": 4.044, "c": 6.919}, "sites": [["Na", "2c", 0.25, 0.25, 0.3514], ["Fe", "2a", 0.75, 0.25, 0], ["As", "2c", 0.25, 0.25, 0.7939]], "relaxed_in": "r²SCAN", "starting_structure": "a calculated one from the Materials Project"}, "ground_state": {"method": "r²SCAN", "program": "dft", "energy_above_hull_meV_per_atom": 0, "band_gap_eV": 0.46, "magnetic_order": "antiferromagnetic"}, "notes_on_the_results": {"notes": ["HSE06 was run without symmetry, from five starts, in each of which it was first converged with the atoms moved at random by about 0.03 Å in each coordinate.", "Three of them reached the state that is given.", "That state lies 1.2 meV per atom below the one that HSE06 reaches from the usual start, with symmetry, on the same structure.", "Further starts, or a larger cell, might reach a lower state.", "The structure wasn't relaxed in HSE06's state, and any distortion would change the gap.", "If that state has less symmetry than the structure, an edge may lie at only some of the k-points that the structure makes equivalent.", "The remaining notes are on the crystal's structure and ground state.", "Learned potentials relaxed some other structures of this formula and put them higher, and DFT didn't calculate them, so one may still be lower.", "In its magnetic order, a distortion strains the crystal by up to 1.6%, which is averaged out in the structure that is given."]}, "run_times": {"this_property": ["HSE06 single point with band energies (12 atoms, 32 k-points, bands at 6 k-points, spin-polarised): 33 s on 16 vCPUs (AMD EPYC).", "HSE06 single point with band energies (12 atoms, 32 k-points, spin-polarised, from the usual start, bands at 6 k-points): 3.1 min on 16 vCPUs (Intel Xeon).", "HSE06 search for a lower state (12 atoms, 32 k-points, spin-polarised, without symmetry, with all 5 starts and their SCFs on moved atoms, bands at 10 k-points): 11 min on 16 vCPUs (Intel Xeon).", "Together these used 3.9 vCPU-hours."]}}